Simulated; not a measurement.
{"formula": "Mg4Ta2O9", "space_group": "P-3c1", "property": "the phonon spectrum, its stability, and the vibrational entropy and zero-point energy", "method": {"name": "harmonic phonons, starting from the crystal as relaxed in r²SCAN", "program": "dft", "settings": {"functional": "r2SCAN"}, "run_in": "r²SCAN", "as_run": ["Harmonic phonons with r²SCAN, by frozen waves at 4 distinct wavevectors, interpolated by phonopy from a superlattice that is at least 10 Å across. The LO–TO splitting is from Born charges and ε∞ found by perturbation theory with r²SCAN."], "by_quantity": ["standard entropy: r²SCAN, harmonic, at 298 K", "heat capacity: r²SCAN, harmonic, at constant volume, at 298 K", "highest phonon at Γ without LO–TO splitting: r²SCAN, harmonic"], "in_general": "Force constants come from frozen waves, after relaxing the crystal again if the functional is another, and the LO–TO splitting from Born charges. Anharmonicity is left out, so a structure that heat keeps stable can have imaginary modes. Soft modes depend strongly on the cell, and therefore on the functional. Nine in ten simple crystals' entropies lie within 6% of measured ones (76 tests; CRC Handbook; Robie and Hemingway, 1995). The DFT code gives the forces and Born charges. Our own scripts find the force constants and frequencies at the calculated wavevectors. phonopy interpolates between them, and the scripts sum over its modes."}, "notes": ["Harmonic phonons with r²SCAN, by frozen waves at 4 distinct wavevectors, interpolated by phonopy from a superlattice that is at least 10 Å across. The LO–TO splitting is from Born charges and ε∞ found by perturbation theory with r²SCAN.", "Dispersion: every mode's frequency in cm⁻¹ along three lines from Γ, in the reciprocal axes of the conventional cell, up to the wave that doubles the primitive cell. A point with * is interpolated. At ζ = 0 the modes have the field of a long wave along that line."], "structure": {"cell": {"a": 5.155, "c": 14.029}, "sites": [["Mg", "4d", "1/3", "2/3", 0.0162], ["Mg", "4d", "1/3", "2/3", 0.3094], ["Ta", "4c", 0, 0, 0.1427], ["O", "6f", 0.2885, 0, 0.25], ["O", "12g", 0.0287, 0.3467, 0.9153]], "relaxed_in": "r²SCAN", "starting_structure": "a measured one from the Crystallography Open Database"}, "values": {"has_no_imaginary_phonon_by_r²SCAN": true, "lowest_optical_phonon_at_Γ_(negative_if_imaginary)_by_r²SCAN_in_cm⁻¹": 77, "highest_phonon_at_Γ_without_the_LO_shift_by_r²SCAN_in_cm⁻¹": 818, "lowest_phonon_among_the_waves_that_double_the_cell_(negative_if_imaginary)_by_r²SCAN_in_cm⁻¹": 41, "most_imaginary_phonon_(negative_or_0_if_there_is_none)_by_r²SCAN_in_cm⁻¹": 0, "top_of_the_phonon_spectrum_by_r²SCAN_in_cm⁻¹": 818, "mean_phonon_frequency_by_r²SCAN_in_cm⁻¹": 391, "ratio_of_the_lowest_phonon_gap's_upper_edge_to_its_lower_(1_if_there_is_no_gap)_by_r²SCAN": 1.22, "zero-point_energy_by_r²SCAN_in_meV_per_atom": 72.7, "vibrational_entropy_at_298_K_by_r²SCAN_in_J/(K·mol_of_atoms)": 16.4, "harmonic_heat_capacity_at_298_K_by_r²SCAN_in_J/(K·mol_of_atoms)": 18.4}, "notes_on_the_results": {"notes": ["Stability: no mode is imaginary at the wavevectors that were calculated, and the interpolation finds none between them, though it can miss a weak instability to a uniform strain.", "At Γ the optical modes are at 77 (×2), 82 (×2), 118 (×2), 120, 191, 196, 200, 216, 219 (×2), 221, 238 (×2), 252, 257 (×2), 267 (×2), 279, 294, 302 (×2), 308 (×2), 309 (×2), 321 (×2), 324, 328 (×2), 331, 338 (×2), 354, 362 (×2), 362 (×2), 363, 377, 380 (×2), 384 (×2), 393, 395, 401 (×2), 414, 416 (×2), 419 (×2), 432 (×2), 437, 458, 472, 482 (×2), 484 (×2), 514, 581 (×2), 582 (×2), 617, 623 (×2), 626 (×2), 637, 642, 674 (×2), 675 (×2), 700, 766, 812, 814 and 818 cm⁻¹. That is without the field of a longitudinal wave, which raises no mode above the highest. No mode elsewhere is higher.", "On the zone's boundary, where a wave doubles the cell, the lowest mode at each point is 41 cm⁻¹ at A, 95 cm⁻¹ at M and 101 cm⁻¹ at L. The softest has 62% of its kinetic energy on Ta, 23% on O and 15% on Mg, and moves the atoms mostly perpendicular to c.", "Branches, with each element's share of their kinetic energy: 10 from 0 to 149 cm⁻¹ (80% Ta, 12% O); 80 from 181 to 818 cm⁻¹ (66% O, 29% Mg). The gap between them is 32 cm⁻¹ wide, and the frequency of its upper edge is 1.22 times that of its lower edge.", "The mean frequency is 391 cm⁻¹. By element it is 322 for Mg, 183 for Ta and 468 for O. At 298 K the root-mean-square displacement along one axis, averaged over all directions, is 0.072 Å for Mg, 0.056 Å for Ta and 0.071 Å for O.", "The zero-point energy is 72.7 meV per atom, and the vibrational free energy, with it, is 52 meV per atom at 298 K, −24 at 600 K and −180 at 1000 K. At 298 K the entropy is 16.4 and the heat capacity at constant volume 18.4 J/(K·mol of atoms), which is 74% of 3R. These leave out anharmonicity and thermal expansion.", "Along (ζ, 0, 0), ζ = 0: 0 (×3), 77, 77, 82 (×2), 118 (×2), 120, 191, 196, 200, 216, 219, 219, 221, 238, 238, 252, 257 (×2), 267 (×2), 279, 294, 302, 306, 308 (×2), 309, 321 (×2), 324, 328 (×2), 331, 331, 338 (×2), 354, 362 (×2), 362, 363 (×2), 377, 380 (×2), 384, 393, 395, 398, 401 (×2), 414, 416, 419 (×2), 429, 432, 437, 454, 458, 472, 482, 484 (×2), 514, 543, 581 (×2), 582 (×2), 617, 623, 624, 626, 637, 642, 674 (×2), 675 (×2), 700, 766, 797, 812, 814, 818; ζ = 1/4*: 58, 67, 83, 98, 103, 113, 113, 114, 120, 123, 191, 195, 197, 209, 213, 219, 224, 232, 234, 245, 257, 260, 266, 269, 277, 279, 291, 291, 295, 297, 299, 304, 312, 322, 323, 326, 327, 336, 336, 339, 350, 355, 362, 363, 366, 368, 369, 374, 387, 392, 392, 393, 399, 402, 408, 413, 417, 422, 424, 429, 446, 449, 452, 458, 465, 471, 489, 489, 541, 542, 557, 562, 577, 577, 591, 596, 619, 626, 637, 637, 674, 676, 692, 695, 752, 774, 790, 800, 809, 813; ζ = 1/2: 95, 104, 106, 106, 107, 113, 116, 124, 132, 149, 181, 189, 198, 205, 211, 211, 213, 222, 224, 239, 243, 259, 262, 270, 272, 282, 286, 289, 292, 299, 301, 303, 307, 307, 311, 325, 328, 337, 339, 340, 343, 344, 356, 360, 367, 371, 378, 380, 383, 387, 393, 394, 398, 398, 411, 415, 421, 423, 432, 437, 439, 441, 456, 466, 467, 474, 497, 502, 523, 526, 537, 539, 582, 582, 591, 599, 607, 613, 653, 662, 666, 668, 711, 715, 769, 775, 778, 780, 808, 810.", "Along (ζ, ζ, 0), ζ = 0: as above; ζ = 1/3*: 103 (×2), 104, 106 (×2), 114, 131 (×2), 134 (×2), 183 (×2), 192 (×2), 205, 206 (×2), 211, 216, 225, 251 (×2), 276 (×2), 280, 282 (×2), 292, 297 (×2), 303, 306 (×2), 307, 322 (×2), 324 (×2), 332 (×2), 356 (×2), 363, 369, 370, 372, 376 (×2), 390 (×2), 390, 392, 400, 407 (×2), 410, 430 (×2), 435, 445, 449 (×2), 455 (×2), 463 (×2), 500, 506 (×2), 508 (×2), 532, 591 (×2), 596 (×2), 604, 615, 655 (×2), 661 (×2), 746 (×2), 754 (×2), 771, 785, 803, 811; ζ = 1/2: 95, 104, 106, 106, 107, 113, 116, 124, 132, 149, 181, 189, 198, 205, 211, 211, 213, 222, 224, 239, 243, 259, 262, 270, 272, 282, 286, 289, 292, 299, 301, 303, 307, 307, 311, 325, 328, 337, 339, 340, 343, 344, 356, 360, 367, 371, 378, 380, 383, 387, 393, 394, 398, 398, 411, 415, 421, 423, 432, 437, 439, 441, 456, 466, 467, 474, 497, 502, 523, 526, 537, 539, 582, 582, 591, 599, 607, 613, 653, 662, 666, 668, 711, 715, 769, 775, 778, 780, 808, 810.", "Along (0, 0, ζ), ζ = 0: 0 (×3), 77 (×2), 82 (×2), 118 (×2), 120, 191, 196, 200, 216, 219 (×2), 221, 238 (×2), 252, 257 (×2), 267 (×2), 279, 302 (×2), 308 (×2), 309 (×2), 317, 321 (×2), 324, 328 (×2), 338 (×2), 354, 362 (×2), 362 (×2), 363, 375, 377, 380 (×2), 384 (×2), 393, 401 (×2), 414, 416 (×2), 419 (×2), 425, 432 (×2), 458, 472, 482 (×2), 484 (×2), 514, 530, 581 (×2), 582 (×2), 623 (×2), 626 (×2), 637, 642, 674 (×2), 675 (×2), 699, 700, 809, 812, 814, 818; ζ = 1/4*: 21 (×2), 40, 61 (×2), 96 (×2), 108, 115 (×2), 193, 196, 201, 211, 220 (×2), 230, 233 (×2), 249, 261 (×2), 267 (×2), 282, 301 (×2), 306, 306 (×2), 309 (×2), 318 (×2), 331 (×2), 334, 338 (×2), 352, 362 (×2), 363 (×2), 364, 371, 380 (×2), 382, 383 (×2), 391, 403 (×2), 412 (×2), 416, 423 (×2), 424, 431 (×2), 460, 469, 483 (×2), 484 (×2), 517, 528, 581 (×2), 581 (×2), 624 (×2), 626 (×2), 638, 641, 674 (×2), 675 (×2), 699, 700, 809, 811, 815, 818; ζ = 1/2: 41 (×4), 78 (×2), 108 (×4), 195 (×2), 205 (×2), 226 (×4), 241 (×2), 266 (×4), 292 (×2), 302 (×4), 313 (×4), 335 (×4), 345 (×2), 363 (×4), 367 (×2), 381 (×4), 387 (×2), 407 (×4), 420 (×2), 428 (×4), 464 (×2), 483 (×4), 523 (×2), 581 (×4), 625 (×4), 640 (×2), 674 (×4), 700 (×2), 810 (×2), 817 (×2)."]}, "run_times": {"this_calculation": ["r²SCAN single point (30 atoms, 72 k-points): 9 s on 4 vCPUs (AMD EPYC).", "r²SCAN single point, 70 runs: from 14 s (30 atoms, 72 k-points) to 97 s (60 atoms, 36 k-points) on 16 vCPUs, summing to 49 min.", "r²SCAN DFPT permittivity and Born charges with their ground state (30 atoms, 36 k-points, 36-point k-mesh for the field's response in a reduced basis): 1.7 min on 16 vCPUs (AMD EPYC).", "phonopy, phonon spectrum and thermal properties from given force constants (30 atoms): 28 s on 4 vCPUs (Intel Xeon).", "phonopy, phonon dispersion from given force constants (30 atoms): 2 s on 4 vCPUs (Intel Xeon).", "Together these used 14 vCPU-hours."]}}